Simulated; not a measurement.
{"material": "amorphous Al₀.₈Sc₀.₂O₁.₀₉N₀.₂₇ on GaN", "family": "amorphous insulators on GaN and silicon carbide", "design": {"channel": "GaN", "host": "Al", "guest": "Sc", "share": 0.2, "nitrogen": 0.2}, "what": "one periodic stack of amorphous Al₀.₈Sc₀.₂O₁.₀₉N₀.₂₇ and GaN(0001), with two interfaces", "formula": "Al44Ga120Sc11H18N137O66", "method": "Quenched from the melt with the learned potential PET-MAD, and partly relaxed in r²SCAN with the channel's inner planes held. The barriers use this stack's line-up, HSE06 edges for the channel, and dielectric-dependent PBE0 edges for the vibrating glass. The channel is two mirrored halves, whose backs are capped with hydrogen and face each other across a gap.", "check_against_measurements": {"summary": "Barriers for holes were compared with 18 photoemission values from three groups, mostly of simple oxides on GaN. A change of insulator within one group's values was 0.63 eV off, against 1.03 eV for predicting no change, but among the metal oxides alone it was hardly better than predicting no change. Barriers for electrons failed the same check (1.6 eV off, no better than no change), and oxynitrides, the interface's own dipole and the other properties are unchecked.", "properties": {"barrier for holes": {"bar": "missed, with an error in a change of 0.63 eV, where 0.5 was allowed and predicting no change gives 1.03", "least_change_taken_as_resolved": "0.65 eV"}}, "failed": {"barrier for electrons": "an error in a change of 1.63 eV, against a bar of 0.50 and 1.60 for predicting no change"}}, "known_limit": "Against 12 measured cases on GaN and SiC, ten of this method's conduction edges were within about 0.8 eV, as often high as low. MgO's was about 3 eV too low, and that of an oxide of Al and Ti 1.5 eV too high. So a change in the barrier for electrons between insulators was no better than predicting none.", "caveats": ["By our own rule, a cell is partly crystallised if its cations' strongest Bragg peak is over half a perfect crystal's. Glassy ones have 0.15 to 0.4 of it, and some lie between.", "The hybrid's gaps of these glasses can miss those of real films by about 2 eV either way. Silica's is 9.9 eV against a measured 8.9 (Afanas'ev and Stesmans, 2000), and MgO's barriers on GaN are 2.3 eV for holes and 0.1 for electrons, against a measured 1.2 and 2.8 (Supardan and colleagues, 2019)."], "against_photoemission": "This very pair wasn't compared. In the check's Al₂O₃ on GaN, the insulator's conduction edge over the channel's valence edge is 0.13 eV above the median of 3 series of measurements (whose values span 0.8 eV), and the barrier for holes is within 0.1 eV of the median of 2 series of measurements (whose values span 0.8 eV). Nitrogen moves the valence edge, and this design may miss by another amount.", "quench_ps": 14.1, "partly_crystallised": false, "strongest_bragg_peak_of_the_cations": 0.256, "barriers_ev": {"electrons": 1.979, "holes": 0.532}, "r2scan_gap_at_one_k_point_ev": 1.582, "largest_force_left_ev_angstrom": 0.039, "structure_from_learned_potential": {"lattice_angstrom": [[9.567, 5.524, 0.0], [-9.567, 5.524, 0.0], [0.0, 0.0, 46.069]], "sites_fractional": [["Ga", 0.9989, 0.4964, 0.6075], ["Ga", 0.1723, 0.8375, 0.6075], ["Ga", 0.0043, 0.0041, 0.607], ["Ga", 0.1652, 0.3289, 0.6078], ["Ga", 0.3321, 0.667, 0.6088], ["Ga", 0.3395, 0.1649, 0.6096], ["Ga", 0.4969, 0.5033, 0.6104], ["Ga", 0.6757, 0.832, 0.6099], ["Ga", 0.5032, 0.9934, 0.6097], ["Ga", 0.6715, 0.337, 0.6109], ["Ga", 0.8371, 0.6647, 0.6068], ["Ga", 0.836, 0.1663, 0.6091], ["N", 0.166, 0.6669, 0.595], ["N", 0.341, 0.9996, 0.5946], ["N", 0.1744, 0.1683, 0.5945], ["N", 0.3305, 0.4987, 0.5954], ["N", 0.5043, 0.8276, 0.5952], ["N", 0.5033, 0.3378, 0.5976], ["N", 0.6669, 0.6626, 0.5955], ["N", 0.8362, 0.0005, 0.5943], ["N", 0.6665, 0.1661, 0.5964], ["N", 0.8337, 0.4976, 0.5938], ["N", 0.0039, 0.8363, 0.5945], ["N", 0.0011, 0.3312, 0.5943], ["Ga", 0.1666, 0.6666, 0.5525], ["Ga", 0.3349, 0.0001, 0.5525], ["Ga", 0.1681, 0.1671, 0.5523], ["Ga", 0.3331, 0.5, 0.5527], ["Ga", 0.5008, 0.8326, 0.5529], ["Ga", 0.5009, 0.3343, 0.5537], ["Ga", 0.6661, 0.6662, 0.5528], ["Ga", 0.8332, 0.9999, 0.5523], ["Ga", 0.6663, 0.1666, 0.5534], ["Ga", 0.8328, 0.4991, 0.5521], ["Ga", 0.0007, 0.8339, 0.5522], ["Ga", 0.9999, 0.3327, 0.5522], ["N", 0.0, 0.5, 0.5388], ["N", 0.1667, 0.8333, 0.5388], ["N", 0.0, 0.0, 0.5388], ["N", 0.1667, 0.3333, 0.5388], ["N", 0.3333, 0.6667, 0.5388], ["N", 0.3333, 0.1667, 0.5388], ["N", 0.5, 0.5, 0.5388], ["N", 0.6667, 0.8333, 0.5388], ["N", 0.5, 0.0, 0.5388], ["N", 0.6667, 0.3333, 0.5388], ["N", 0.8333, 0.6667, 0.5388], ["N", 0.8333, 0.1667, 0.5388], ["Ga", 0.0, 0.5, 0.4963], ["Ga", 0.1667, 0.8333, 0.4963], ["Ga", 0.0, 0.0, 0.4963], ["Ga", 0.1667, 0.3333, 0.4963], ["Ga", 0.3333, 0.6667, 0.4963], ["Ga", 0.3333, 0.1667, 0.4963], ["Ga", 0.5, 0.5, 0.4963], ["Ga", 0.6667, 0.8333, 0.4963], ["Ga", 0.5, 0.0, 0.4963], ["Ga", 0.6667, 0.3333, 0.4963], ["Ga", 0.8333, 0.6667, 0.4963], ["Ga", 0.8333, 0.1667, 0.4963], ["N", 0.1667, 0.6667, 0.4824], ["N", 0.3333, 1.0, 0.4824], ["N", 0.1667, 0.1667, 0.4824], ["N", 0.3333, 0.5, 0.4824], ["N", 0.5, 0.8333, 0.4824], ["N", 0.5, 0.3333, 0.4824], ["N", 0.6667, 0.6667, 0.4824], ["N", 0.8333, 1.0, 0.4824], ["N", 0.6667, 0.1667, 0.4824], ["N", 0.8333, 0.5, 0.4824], ["N", 0.0, 0.8333, 0.4824], ["N", 1.0, 0.3333, 0.4824], ["Ga", 0.1667, 0.6667, 0.4399], ["Ga", 0.3333, 1.0, 0.4399], ["Ga", 0.1667, 0.1667, 0.4399], ["Ga", 0.3333, 0.5, 0.4399], ["Ga", 0.5, 0.8333, 0.4399], ["Ga", 0.5, 0.3333, 0.4399], ["Ga", 0.6667, 0.6667, 0.4399], ["Ga", 0.8333, 1.0, 0.4399], ["Ga", 0.6667, 0.1667, 0.4399], ["Ga", 0.8333, 0.5, 0.4399], ["Ga", 0.0, 0.8333, 0.4399], ["Ga", 1.0, 0.3333, 0.4399], ["N", 0.0, 0.5, 0.426], ["N", 0.1667, 0.8333, 0.426], ["N", 0.0, 0.0, 0.426], ["N", 0.1667, 0.3333, 0.426], ["N", 0.3333, 0.6667, 0.426], ["N", 0.3333, 0.1667, 0.426], ["N", 0.5, 0.5, 0.426], ["N", 0.6667, 0.8333, 0.426], ["N", 0.5, 0.0, 0.426], ["N", 0.6667, 0.3333, 0.426], ["N", 0.8333, 0.6667, 0.426], ["N", 0.8333, 0.1667, 0.426], ["Ga", 0.0, 0.5, 0.3835], ["Ga", 0.1667, 0.8333, 0.3835], ["Ga", 0.0, 0.0, 0.3835], ["Ga", 0.1667, 0.3333, 0.3835], ["Ga", 0.3333, 0.6667, 0.3835], ["Ga", 0.3333, 0.1667, 0.3835], ["Ga", 0.5, 0.5, 0.3835], ["Ga", 0.6667, 0.8333, 0.3835], ["Ga", 0.5, 0.0, 0.3835], ["Ga", 0.6667, 0.3333, 0.3835], ["Ga", 0.8333, 0.6667, 0.3835], ["Ga", 0.8333, 0.1667, 0.3835], ["N", 0.1667, 0.6667, 0.3696], ["N", 0.3333, 1.0, 0.3696], ["N", 0.1667, 0.1667, 0.3696], ["N", 0.3333, 0.5, 0.3696], ["N", 0.5, 0.8333, 0.3696], ["N", 0.5, 0.3333, 0.3696], ["N", 0.6667, 0.6667, 0.3696], ["N", 0.8333, 1.0, 0.3696], ["N", 0.6667, 0.1667, 0.3696], ["N", 0.8333, 0.5, 0.3696], ["N", 0.0, 0.8333, 0.3696], ["N", 1.0, 0.3333, 0.3696], ["H", 0.3333, 1.0, 0.3475], ["H", 0.1667, 0.1667, 0.3475], ["H", 0.3333, 0.5, 0.3475], ["H", 0.5, 0.8333, 0.3475], ["H", 0.6667, 0.6667, 0.3475], ["H", 0.6667, 0.1667, 0.3475], ["H", 0.8333, 0.5, 0.3475], ["H", 0.0, 0.8333, 0.3475], ["H", 1.0, 0.3333, 0.3475], ["Ga", 0.0078, 0.5037, 0.0009], ["Ga", 0.1655, 0.8282, 0.0003], ["Ga", 0.0031, 0.9971, 0.9998], ["Ga", 0.1668, 0.3292, 0.0009], ["Ga", 0.3405, 0.6683, 0.9976], ["Ga", 0.3311, 0.1657, 0.0027], ["Ga", 0.5039, 0.5006, 0.9997], ["Ga", 0.6695, 0.8319, 0.0008], ["Ga", 0.5039, 0.0034, 0.0011], ["Ga", 0.6651, 0.3334, 0.0017], ["Ga", 0.833, 0.6699, 0.9972], ["Ga", 0.8338, 0.1697, 0.0008], ["N", 0.1742, 0.6653, 0.015], ["N", 0.3347, 0.9991, 0.0134], ["N", 0.1639, 0.1634, 0.0152], ["N", 0.3345, 0.4984, 0.0125], ["N", 0.5044, 0.836, 0.014], ["N", 0.4995, 0.3325, 0.0153], ["N", 0.6692, 0.6668, 0.0141], ["N", 0.8368, 0.0024, 0.0122], ["N", 0.6689, 0.1688, 0.015], ["N", 0.836, 0.503, 0.0114], ["N", 0.9972, 0.831, 0.0144], ["N", 0.0013, 0.3329, 0.0144], ["Ga", 0.1684, 0.6667, 0.0565], ["Ga", 0.3332, 0.9993, 0.0564], ["Ga", 0.1658, 0.166, 0.0571], ["Ga", 0.3337, 0.5006, 0.0556], ["Ga", 0.4998, 0.8329, 0.0562], ["Ga", 0.4999, 0.3337, 0.057], ["Ga", 0.6675, 0.6664, 0.0563], ["Ga", 0.8342, 0.0003, 0.0559], ["Ga", 0.6669, 0.1667, 0.057], ["Ga", 0.8343, 0.5016, 0.0556], ["Ga", 0.9993, 0.8327, 0.0562], ["Ga", 0.0004, 0.3335, 0.0566], ["N", 0.0, 0.5, 0.0703], ["N", 0.1667, 0.8333, 0.0703], ["N", 0.0, 0.0, 0.0703], ["N", 0.1667, 0.3333, 0.0703], ["N", 0.3333, 0.6667, 0.0703], ["N", 0.3333, 0.1667, 0.0703], ["N", 0.5, 0.5, 0.0703], ["N", 0.6667, 0.8333, 0.0703], ["N", 0.5, 0.0, 0.0703], ["N", 0.6667, 0.3333, 0.0703], ["N", 0.8333, 0.6667, 0.0703], ["N", 0.8333, 0.1667, 0.0703], ["Ga", 0.0, 0.5, 0.1127], ["Ga", 0.1667, 0.8333, 0.1127], ["Ga", 0.0, 0.0, 0.1127], ["Ga", 0.1667, 0.3333, 0.1127], ["Ga", 0.3333, 0.6667, 0.1127], ["Ga", 0.3333, 0.1667, 0.1127], ["Ga", 0.5, 0.5, 0.1127], ["Ga", 0.6667, 0.8333, 0.1127], ["Ga", 0.5, 0.0, 0.1127], ["Ga", 0.6667, 0.3333, 0.1127], ["Ga", 0.8333, 0.6667, 0.1127], ["Ga", 0.8333, 0.1667, 0.1127], ["N", 0.1667, 0.6667, 0.1266], ["N", 0.3333, 1.0, 0.1266], ["N", 0.1667, 0.1667, 0.1266], ["N", 0.3333, 0.5, 0.1266], ["N", 0.5, 0.8333, 0.1266], ["N", 0.5, 0.3333, 0.1266], ["N", 0.6667, 0.6667, 0.1266], ["N", 0.8333, 1.0, 0.1266], ["N", 0.6667, 0.1667, 0.1266], ["N", 0.8333, 0.5, 0.1266], ["N", 0.0, 0.8333, 0.1266], ["N", 1.0, 0.3333, 0.1266], ["Ga", 0.1667, 0.6667, 0.1691], ["Ga", 0.3333, 1.0, 0.1691], ["Ga", 0.1667, 0.1667, 0.1691], ["Ga", 0.3333, 0.5, 0.1691], ["Ga", 0.5, 0.8333, 0.1691], ["Ga", 0.5, 0.3333, 0.1691], ["Ga", 0.6667, 0.6667, 0.1691], ["Ga", 0.8333, 1.0, 0.1691], ["Ga", 0.6667, 0.1667, 0.1691], ["Ga", 0.8333, 0.5, 0.1691], ["Ga", 0.0, 0.8333, 0.1691], ["Ga", 1.0, 0.3333, 0.1691], ["N", 0.0, 0.5, 0.183], ["N", 0.1667, 0.8333, 0.183], ["N", 0.0, 0.0, 0.183], ["N", 0.1667, 0.3333, 0.183], ["N", 0.3333, 0.6667, 0.183], ["N", 0.3333, 0.1667, 0.183], ["N", 0.5, 0.5, 0.183], ["N", 0.6667, 0.8333, 0.183], ["N", 0.5, 0.0, 0.183], ["N", 0.6667, 0.3333, 0.183], ["N", 0.8333, 0.6667, 0.183], ["N", 0.8333, 0.1667, 0.183], ["Ga", 0.0, 0.5, 0.2255], ["Ga", 0.1667, 0.8333, 0.2255], ["Ga", 0.0, 0.0, 0.2255], ["Ga", 0.1667, 0.3333, 0.2255], ["Ga", 0.3333, 0.6667, 0.2255], ["Ga", 0.3333, 0.1667, 0.2255], ["Ga", 0.5, 0.5, 0.2255], ["Ga", 0.6667, 0.8333, 0.2255], ["Ga", 0.5, 0.0, 0.2255], ["Ga", 0.6667, 0.3333, 0.2255], ["Ga", 0.8333, 0.6667, 0.2255], ["Ga", 0.8333, 0.1667, 0.2255], ["N", 0.1667, 0.6667, 0.2394], ["N", 0.3333, 1.0, 0.2394], ["N", 0.1667, 0.1667, 0.2394], ["N", 0.3333, 0.5, 0.2394], ["N", 0.5, 0.8333, 0.2394], ["N", 0.5, 0.3333, 0.2394], ["N", 0.6667, 0.6667, 0.2394], ["N", 0.8333, 1.0, 0.2394], ["N", 0.6667, 0.1667, 0.2394], ["N", 0.8333, 0.5, 0.2394], ["N", 0.0, 0.8333, 0.2394], ["N", 1.0, 0.3333, 0.2394], ["H", 0.3333, 1.0, 0.2615], ["H", 0.1667, 0.1667, 0.2615], ["H", 0.3333, 0.5, 0.2615], ["H", 0.5, 0.8333, 0.2615], ["H", 0.6667, 0.6667, 0.2615], ["H", 0.6667, 0.1667, 0.2615], ["H", 0.8333, 0.5, 0.2615], ["H", 0.0, 0.8333, 0.2615], ["H", 1.0, 0.3333, 0.2615], ["Al", 0.125, 0.5095, 0.7111], ["Al", 0.2895, 0.4898, 0.6645], ["O", 0.0368, 0.9914, 0.959], ["Al", 0.5782, 0.2636, 0.8847], ["Al", 0.8684, 0.3205, 0.7239], ["O", 0.5378, 0.4939, 0.9614], ["O", 0.3259, 0.6928, 0.7514], ["O", 0.8342, 0.213, 0.96], ["O", 0.8053, 0.8742, 0.9083], ["Al", 0.1426, 0.3036, 0.8875], ["N", 0.3563, 0.7002, 0.9567], ["Sc", 0.7933, 0.592, 0.7914], ["O", 0.6236, 0.2953, 0.962], ["N", 0.0533, 0.2938, 0.8519], ["O", 0.7887, 0.3836, 0.7898], ["Al", 0.396, 0.1569, 0.6849], ["Al", 0.861, 0.9027, 0.7818], ["O", 0.7675, 0.8746, 0.7444], ["Al", 0.4418, 0.697, 0.8381], ["Al", 0.153, 0.3936, 0.8196], ["Al", 0.4021, 0.6369, 0.7248], ["O", 0.0144, 0.6288, 0.7909], ["O", 0.9842, 0.3571, 0.6934], ["O", 0.4791, 0.8058, 0.8068], ["O", 0.7189, 0.7404, 0.7971], ["O", 0.0292, 0.8315, 0.9067], ["O", 0.03, 0.0338, 0.6473], ["N", 0.1248, 0.8594, 0.743], ["O", 0.4936, 0.5672, 0.8345], ["Sc", 0.1, 0.032, 0.727], ["Al", 0.6878, 0.991, 0.6621], ["O", 0.9892, 0.854, 0.7994], ["O", 0.6968, 0.3488, 0.651], ["Al", 0.9649, 0.4612, 0.78], ["Sc", 0.3442, 0.0061, 0.8265], ["Sc", 0.6092, 0.9915, 0.7886], ["N", 0.689, 0.6563, 0.6944], ["Al", 0.3801, 0.3845, 0.7228], ["Al", 0.674, 0.186, 0.9442], ["O", 0.3372, 0.6996, 0.8662], ["Al", 0.0107, 0.8227, 0.9443], ["O", 0.2016, 0.6926, 0.6982], ["O", 0.3047, 0.4454, 0.8993], ["O", 0.4745, 0.7495, 0.6939], ["Al", 0.5222, 0.8562, 0.9478], ["O", 0.4617, 0.5331, 0.6509], ["O", 0.3034, 0.6528, 0.6495], ["N", 0.4076, 0.9971, 0.6976], ["Al", 0.5865, 0.0859, 0.714], ["N", 0.7077, 0.8392, 0.6513], ["O", 0.9051, 0.5662, 0.7009], ["Al", 0.9623, 0.7244, 0.7231], ["N", 0.8403, 0.1625, 0.6507], ["O", 0.281, 0.1069, 0.8051], ["O", 0.5331, 0.0048, 0.7491], ["O", 0.8304, 0.7097, 0.9559], ["Al", 0.2193, 0.1877, 0.7813], ["O", 0.2931, 0.2452, 0.7466], ["O", 0.977, 0.4831, 0.6473], ["Al", 0.0062, 0.1712, 0.6664], ["O", 0.0113, 0.3156, 0.9094], ["Sc", 0.3728, 0.6479, 0.9075], ["N", 0.8216, 0.6555, 0.8397], ["Al", 0.7939, 0.5084, 0.8609], ["Al", 0.6847, 0.9039, 0.8869], ["Al", 0.3667, 0.8205, 0.6741], ["O", 0.1528, 0.8404, 0.8464], ["O", 0.1222, 0.2775, 0.9608], ["O", 0.9678, 0.9516, 0.856], ["Al", 0.6789, 0.6953, 0.834], ["O", 0.2239, 0.1108, 0.6941], ["Al", 0.6505, 0.2892, 0.8144], ["N", 0.7106, 0.2734, 0.7044], ["O", 0.6543, 0.8206, 0.9603], ["N", 0.9999, 0.847, 0.6909], ["O", 0.1864, 0.6492, 0.9112], ["O", 0.3607, 0.3208, 0.8608], ["Sc", 0.3157, 0.8755, 0.7355], ["O", 0.4177, 0.1147, 0.8672], ["Al", 0.4226, 0.3865, 0.8257], ["O", 0.9507, 0.5146, 0.8718], ["O", 0.5521, 0.0199, 0.9602], ["Sc", 0.8747, 0.2962, 0.8778], ["Al", 0.9883, 0.8215, 0.8374], ["Al", 0.101, 0.8079, 0.7807], ["Al", 0.8352, 0.7849, 0.6706], ["Al", 0.9404, 0.1723, 0.7766], ["O", 0.7162, 0.316, 0.8514], ["N", 0.0345, 0.0808, 0.7678], ["O", 0.4791, 0.3344, 0.6991], ["O", 0.5152, 0.9459, 0.649], ["O", 0.8588, 0.6716, 0.6463], ["N", 0.2759, 0.4731, 0.7054], ["Al", 0.3144, 0.7134, 0.7895], ["Al", 0.6915, 0.6853, 0.734], ["O", 0.1578, 0.3271, 0.6497], ["O", 0.8465, 0.1744, 0.7452], ["N", 0.452, 0.2835, 0.9112], ["N", 0.8105, 0.0349, 0.8004], ["O", 0.334, 0.129, 0.6483], ["Al", 0.4777, 0.45, 0.893], ["Al", 0.8197, 0.027, 0.7231], ["O", 0.1815, 0.85, 0.6484], ["O", 0.5616, 0.6226, 0.9096], ["O", 0.3223, 0.1981, 0.9631], ["O", 0.2521, 0.5771, 0.815], ["Al", 0.5721, 0.6886, 0.6723], ["Al", 0.1439, 0.9818, 0.666], ["Al", 0.8404, 0.3229, 0.6664], ["O", 0.6396, 0.4552, 0.88], ["O", 0.6863, 0.009, 0.7001], ["Al", 0.4889, 0.3266, 0.9485], ["O", 0.5429, 0.8625, 0.91], ["O", 0.0501, 0.493, 0.9614], ["O", 0.2761, 0.8513, 0.7899], ["Al", 0.984, 0.9522, 0.8946], ["O", 0.6311, 0.804, 0.8542], ["O", 0.5528, 0.1072, 0.8112], ["Al", 0.1785, 0.6671, 0.9482], ["Al", 0.3135, 0.1763, 0.8855], ["Sc", 0.1441, 0.6868, 0.8729], ["O", 0.9689, 0.0904, 0.7016], ["Sc", 0.6904, 0.4519, 0.6891], ["Al", 0.6982, 0.7239, 0.9347], ["Sc", 0.0274, 0.6669, 0.6675], ["O", 0.0095, 0.4648, 0.7427], ["O", 0.6946, 0.2315, 0.9072], ["O", 0.0224, 0.3443, 0.7919], ["O", 0.2671, 0.3376, 0.8047], ["Al", 0.0058, 0.3294, 0.9466], ["Sc", 0.9058, 0.0839, 0.8407], ["N", 0.1394, 0.1361, 0.9028], ["N", 0.1287, 0.7851, 0.9621], ["Al", 0.1643, 0.1548, 0.9439], ["N", 0.8213, 0.6538, 0.7503], ["O", 0.7872, 0.0773, 0.8731], ["O", 0.5714, 0.3924, 0.8107], ["O", 0.5023, 0.5658, 0.7392]]}, "structure_after_r2scan": {"lattice_angstrom": [[9.567, 5.524, 0.0], [-9.567, 5.524, 0.0], [0.0, 0.0, 46.069]], "sites_fractional": [["Ga", 0.9964, 0.4962, 0.6078], ["Ga", 0.1693, 0.8373, 0.6077], ["Ga", 0.0017, 0.004, 0.6073], ["Ga", 0.1627, 0.3287, 0.6081], ["Ga", 0.3291, 0.6669, 0.609], ["Ga", 0.3368, 0.1644, 0.61], ["Ga", 0.4938, 0.5033, 0.6105], ["Ga", 0.6727, 0.8316, 0.6102], ["Ga", 0.5003, 0.9932, 0.6098], ["Ga", 0.6688, 0.3371, 0.6111], ["Ga", 0.8342, 0.6643, 0.6069], ["Ga", 0.833, 0.1661, 0.6092], ["N", 0.1633, 0.6668, 0.595], ["N", 0.3385, 0.9994, 0.5947], ["N", 0.1722, 0.1683, 0.5946], ["N", 0.3277, 0.4985, 0.5954], ["N", 0.5016, 0.8276, 0.5952], ["N", 0.5004, 0.3377, 0.5976], ["N", 0.664, 0.6625, 0.5955], ["N", 0.8337, 0.0003, 0.5944], ["N", 0.6638, 0.1661, 0.5964], ["N", 0.8315, 0.4975, 0.5938], ["N", 0.0014, 0.8365, 0.5945], ["N", 0.9989, 0.331, 0.5944], ["Ga", 0.1662, 0.6667, 0.5526], ["Ga", 0.3347, 0.0002, 0.5526], ["Ga", 0.1679, 0.1672, 0.5525], ["Ga", 0.3327, 0.4999, 0.5528], ["Ga", 0.5005, 0.8327, 0.553], ["Ga", 0.5006, 0.3344, 0.5539], ["Ga", 0.6658, 0.6662, 0.553], ["Ga", 0.833, 0.0, 0.5525], ["Ga", 0.666, 0.1667, 0.5536], ["Ga", 0.8327, 0.4991, 0.5522], ["Ga", 0.0005, 0.834, 0.5523], ["Ga", 0.9997, 0.3328, 0.5524], ["N", 0.0, 0.5, 0.5388], ["N", 0.1667, 0.8333, 0.5388], ["N", 0.0, 0.0, 0.5388], ["N", 0.1667, 0.3333, 0.5388], ["N", 0.3333, 0.6667, 0.5388], ["N", 0.3333, 0.1667, 0.5388], ["N", 0.5, 0.5, 0.5388], ["N", 0.6667, 0.8333, 0.5388], ["N", 0.5, 0.0, 0.5388], ["N", 0.6667, 0.3333, 0.5388], ["N", 0.8333, 0.6667, 0.5388], ["N", 0.8333, 0.1667, 0.5388], ["Ga", 0.0, 0.5, 0.4963], ["Ga", 0.1667, 0.8333, 0.4963], ["Ga", 0.0, 0.0, 0.4963], ["Ga", 0.1667, 0.3333, 0.4963], ["Ga", 0.3333, 0.6667, 0.4963], ["Ga", 0.3333, 0.1667, 0.4963], ["Ga", 0.5, 0.5, 0.4963], ["Ga", 0.6667, 0.8333, 0.4963], ["Ga", 0.5, 0.0, 0.4963], ["Ga", 0.6667, 0.3333, 0.4963], ["Ga", 0.8333, 0.6667, 0.4963], ["Ga", 0.8333, 0.1667, 0.4963], ["N", 0.1667, 0.6667, 0.4824], ["N", 0.3333, 1.0, 0.4824], ["N", 0.1667, 0.1667, 0.4824], ["N", 0.3333, 0.5, 0.4824], ["N", 0.5, 0.8333, 0.4824], ["N", 0.5, 0.3333, 0.4824], ["N", 0.6667, 0.6667, 0.4824], ["N", 0.8333, 1.0, 0.4824], ["N", 0.6667, 0.1667, 0.4824], ["N", 0.8333, 0.5, 0.4824], ["N", 0.0, 0.8333, 0.4824], ["N", 1.0, 0.3333, 0.4824], ["Ga", 0.1667, 0.6667, 0.4399], ["Ga", 0.3333, 1.0, 0.4399], ["Ga", 0.1667, 0.1667, 0.4399], ["Ga", 0.3333, 0.5, 0.4399], ["Ga", 0.5, 0.8333, 0.4399], ["Ga", 0.5, 0.3333, 0.4399], ["Ga", 0.6667, 0.6667, 0.4399], ["Ga", 0.8333, 1.0, 0.4399], ["Ga", 0.6667, 0.1667, 0.4399], ["Ga", 0.8333, 0.5, 0.4399], ["Ga", 0.0, 0.8333, 0.4399], ["Ga", 1.0, 0.3333, 0.4399], ["N", 0.0, 0.5, 0.426], ["N", 0.1667, 0.8333, 0.426], ["N", 0.0, 0.0, 0.426], ["N", 0.1667, 0.3333, 0.426], ["N", 0.3333, 0.6667, 0.426], ["N", 0.3333, 0.1667, 0.426], ["N", 0.5, 0.5, 0.426], ["N", 0.6667, 0.8333, 0.426], ["N", 0.5, 0.0, 0.426], ["N", 0.6667, 0.3333, 0.426], ["N", 0.8333, 0.6667, 0.426], ["N", 0.8333, 0.1667, 0.426], ["Ga", 0.0, 0.5, 0.3835], ["Ga", 0.1667, 0.8333, 0.3835], ["Ga", 0.0, 0.0, 0.3835], ["Ga", 0.1667, 0.3333, 0.3835], ["Ga", 0.3333, 0.6667, 0.3835], ["Ga", 0.3333, 0.1667, 0.3835], ["Ga", 0.5, 0.5, 0.3835], ["Ga", 0.6667, 0.8333, 0.3835], ["Ga", 0.5, 0.0, 0.3835], ["Ga", 0.6667, 0.3333, 0.3835], ["Ga", 0.8333, 0.6667, 0.3835], ["Ga", 0.8333, 0.1667, 0.3835], ["N", 0.1667, 0.6667, 0.3696], ["N", 0.3333, 1.0, 0.3696], ["N", 0.1667, 0.1667, 0.3696], ["N", 0.3333, 0.5, 0.3696], ["N", 0.5, 0.8333, 0.3696], ["N", 0.5, 0.3333, 0.3696], ["N", 0.6667, 0.6667, 0.3696], ["N", 0.8333, 1.0, 0.3696], ["N", 0.6667, 0.1667, 0.3696], ["N", 0.8333, 0.5, 0.3696], ["N", 0.0, 0.8333, 0.3696], ["N", 1.0, 0.3333, 0.3696], ["H", 0.3333, 1.0, 0.3475], ["H", 0.1667, 0.1667, 0.3475], ["H", 0.3333, 0.5, 0.3475], ["H", 0.5, 0.8333, 0.3475], ["H", 0.6667, 0.6667, 0.3475], ["H", 0.6667, 0.1667, 0.3475], ["H", 0.8333, 0.5, 0.3475], ["H", 0.0, 0.8333, 0.3475], ["H", 1.0, 0.3333, 0.3475], ["Ga", 0.0067, 0.5047, 0.0008], ["Ga", 0.1637, 0.829, 0.9999], ["Ga", 0.0026, 0.9987, 0.9996], ["Ga", 0.1657, 0.3301, 0.0007], ["Ga", 0.3391, 0.6699, 0.9974], ["Ga", 0.3301, 0.1668, 0.0025], ["Ga", 0.5026, 0.5012, 0.9996], ["Ga", 0.6681, 0.8328, 0.0005], ["Ga", 0.5031, 0.0043, 0.001], ["Ga", 0.6636, 0.3341, 0.0016], ["Ga", 0.8319, 0.6716, 0.9969], ["Ga", 0.8328, 0.171, 0.0006], ["N", 0.1727, 0.6665, 0.015], ["N", 0.3338, 0.0001, 0.0133], ["N", 0.1632, 0.1647, 0.0152], ["N", 0.3334, 0.4994, 0.0124], ["N", 0.5037, 0.8372, 0.014], ["N", 0.4986, 0.3331, 0.0154], ["N", 0.6684, 0.668, 0.014], ["N", 0.8359, 0.0036, 0.0121], ["N", 0.6683, 0.1699, 0.015], ["N", 0.8349, 0.5042, 0.0113], ["N", 0.996, 0.8323, 0.0143], ["N", 0.0004, 0.3338, 0.0144], ["Ga", 0.1683, 0.6669, 0.0563], ["Ga", 0.3332, 0.9994, 0.0562], ["Ga", 0.1656, 0.1662, 0.057], ["Ga", 0.3335, 0.5006, 0.0555], ["Ga", 0.4998, 0.8331, 0.0561], ["Ga", 0.4997, 0.3337, 0.057], ["Ga", 0.6675, 0.6667, 0.0561], ["Ga", 0.834, 0.0004, 0.0557], ["Ga", 0.6668, 0.1669, 0.0569], ["Ga", 0.8341, 0.5019, 0.0554], ["Ga", 0.999, 0.8327, 0.0561], ["Ga", 0.0003, 0.3336, 0.0565], ["N", 0.0, 0.5, 0.0703], ["N", 0.1667, 0.8333, 0.0703], ["N", 0.0, 0.0, 0.0703], ["N", 0.1667, 0.3333, 0.0703], ["N", 0.3333, 0.6667, 0.0703], ["N", 0.3333, 0.1667, 0.0703], ["N", 0.5, 0.5, 0.0703], ["N", 0.6667, 0.8333, 0.0703], ["N", 0.5, 0.0, 0.0703], ["N", 0.6667, 0.3333, 0.0703], ["N", 0.8333, 0.6667, 0.0703], ["N", 0.8333, 0.1667, 0.0703], ["Ga", 0.0, 0.5, 0.1127], ["Ga", 0.1667, 0.8333, 0.1127], ["Ga", 0.0, 0.0, 0.1127], ["Ga", 0.1667, 0.3333, 0.1127], ["Ga", 0.3333, 0.6667, 0.1127], ["Ga", 0.3333, 0.1667, 0.1127], ["Ga", 0.5, 0.5, 0.1127], ["Ga", 0.6667, 0.8333, 0.1127], ["Ga", 0.5, 0.0, 0.1127], ["Ga", 0.6667, 0.3333, 0.1127], ["Ga", 0.8333, 0.6667, 0.1127], ["Ga", 0.8333, 0.1667, 0.1127], ["N", 0.1667, 0.6667, 0.1266], ["N", 0.3333, 1.0, 0.1266], ["N", 0.1667, 0.1667, 0.1266], ["N", 0.3333, 0.5, 0.1266], ["N", 0.5, 0.8333, 0.1266], ["N", 0.5, 0.3333, 0.1266], ["N", 0.6667, 0.6667, 0.1266], ["N", 0.8333, 1.0, 0.1266], ["N", 0.6667, 0.1667, 0.1266], ["N", 0.8333, 0.5, 0.1266], ["N", 0.0, 0.8333, 0.1266], ["N", 1.0, 0.3333, 0.1266], ["Ga", 0.1667, 0.6667, 0.1691], ["Ga", 0.3333, 1.0, 0.1691], ["Ga", 0.1667, 0.1667, 0.1691], ["Ga", 0.3333, 0.5, 0.1691], ["Ga", 0.5, 0.8333, 0.1691], ["Ga", 0.5, 0.3333, 0.1691], ["Ga", 0.6667, 0.6667, 0.1691], ["Ga", 0.8333, 1.0, 0.1691], ["Ga", 0.6667, 0.1667, 0.1691], ["Ga", 0.8333, 0.5, 0.1691], ["Ga", 0.0, 0.8333, 0.1691], ["Ga", 1.0, 0.3333, 0.1691], ["N", 0.0, 0.5, 0.183], ["N", 0.1667, 0.8333, 0.183], ["N", 0.0, 0.0, 0.183], ["N", 0.1667, 0.3333, 0.183], ["N", 0.3333, 0.6667, 0.183], ["N", 0.3333, 0.1667, 0.183], ["N", 0.5, 0.5, 0.183], ["N", 0.6667, 0.8333, 0.183], ["N", 0.5, 0.0, 0.183], ["N", 0.6667, 0.3333, 0.183], ["N", 0.8333, 0.6667, 0.183], ["N", 0.8333, 0.1667, 0.183], ["Ga", 0.0, 0.5, 0.2255], ["Ga", 0.1667, 0.8333, 0.2255], ["Ga", 0.0, 0.0, 0.2255], ["Ga", 0.1667, 0.3333, 0.2255], ["Ga", 0.3333, 0.6667, 0.2255], ["Ga", 0.3333, 0.1667, 0.2255], ["Ga", 0.5, 0.5, 0.2255], ["Ga", 0.6667, 0.8333, 0.2255], ["Ga", 0.5, 0.0, 0.2255], ["Ga", 0.6667, 0.3333, 0.2255], ["Ga", 0.8333, 0.6667, 0.2255], ["Ga", 0.8333, 0.1667, 0.2255], ["N", 0.1667, 0.6667, 0.2394], ["N", 0.3333, 1.0, 0.2394], ["N", 0.1667, 0.1667, 0.2394], ["N", 0.3333, 0.5, 0.2394], ["N", 0.5, 0.8333, 0.2394], ["N", 0.5, 0.3333, 0.2394], ["N", 0.6667, 0.6667, 0.2394], ["N", 0.8333, 1.0, 0.2394], ["N", 0.6667, 0.1667, 0.2394], ["N", 0.8333, 0.5, 0.2394], ["N", 0.0, 0.8333, 0.2394], ["N", 1.0, 0.3333, 0.2394], ["H", 0.3333, 1.0, 0.2615], ["H", 0.1667, 0.1667, 0.2615], ["H", 0.3333, 0.5, 0.2615], ["H", 0.5, 0.8333, 0.2615], ["H", 0.6667, 0.6667, 0.2615], ["H", 0.6667, 0.1667, 0.2615], ["H", 0.8333, 0.5, 0.2615], ["H", 0.0, 0.8333, 0.2615], ["H", 1.0, 0.3333, 0.2615], ["Al", 0.1174, 0.5083, 0.7113], ["Al", 0.2834, 0.4905, 0.6648], ["O", 0.0353, 0.9942, 0.959], ["Al", 0.5726, 0.2656, 0.8848], ["Al", 0.8606, 0.3206, 0.7242], ["O", 0.5336, 0.4929, 0.9614], ["O", 0.3205, 0.6942, 0.7513], ["O", 0.832, 0.215, 0.96], ["O", 0.8011, 0.8782, 0.908], ["Al", 0.1378, 0.307, 0.8874], ["N", 0.3527, 0.7028, 0.9568], ["Sc", 0.7831, 0.5889, 0.7911], ["O", 0.6207, 0.2957, 0.9621], ["N", 0.0491, 0.2975, 0.8519], ["O", 0.7808, 0.3807, 0.7897], ["Al", 0.388, 0.1554, 0.6852], ["Al", 0.855, 0.9046, 0.782], ["O", 0.7625, 0.8738, 0.7441], ["Al", 0.4348, 0.6994, 0.8378], ["Al", 0.1479, 0.3967, 0.8194], ["Al", 0.3953, 0.6368, 0.7249], ["O", 0.0047, 0.628, 0.791], ["O", 0.9767, 0.3561, 0.6937], ["O", 0.4737, 0.8096, 0.8067], ["O", 0.7125, 0.7416, 0.7966], ["O", 0.0249, 0.8348, 0.9065], ["O", 0.0255, 0.035, 0.6474], ["N", 0.1154, 0.856, 0.743], ["O", 0.4871, 0.5703, 0.834], ["Sc", 0.0906, 0.0296, 0.7274], ["Al", 0.682, 0.9903, 0.6625], ["O", 0.9818, 0.8548, 0.7993], ["O", 0.6927, 0.3501, 0.6511], ["Al", 0.9573, 0.4609, 0.7801], ["Sc", 0.3374, 0.0067, 0.8266], ["Sc", 0.6043, 0.9951, 0.7885], ["N", 0.6822, 0.654, 0.6944], ["Al", 0.3729, 0.3844, 0.723], ["Al", 0.6712, 0.187, 0.944], ["O", 0.3319, 0.7047, 0.8658], ["Al", 0.0077, 0.8257, 0.9441], ["O", 0.1942, 0.6908, 0.6981], ["O", 0.3006, 0.4486, 0.8991], ["O", 0.4671, 0.7473, 0.6938], ["Al", 0.5185, 0.8576, 0.9476], ["O", 0.4555, 0.534, 0.6507], ["O", 0.2974, 0.6529, 0.6494], ["N", 0.4001, 0.9948, 0.6975], ["Al", 0.5789, 0.0846, 0.7142], ["N", 0.7029, 0.8387, 0.6516], ["O", 0.8985, 0.5632, 0.7007], ["Al", 0.9533, 0.7204, 0.7232], ["N", 0.8345, 0.1619, 0.6507], ["O", 0.2723, 0.1067, 0.8052], ["O", 0.5252, 0.0051, 0.7493], ["O", 0.8274, 0.7133, 0.9558], ["Al", 0.2123, 0.1886, 0.7814], ["O", 0.287, 0.2459, 0.7469], ["O", 0.9719, 0.4826, 0.6473], ["Al", 0.0005, 0.1713, 0.6667], ["O", 0.0068, 0.3191, 0.9093], ["Sc", 0.3685, 0.6513, 0.9065], ["N", 0.814, 0.6576, 0.8398], ["Al", 0.7875, 0.5113, 0.8611], ["Al", 0.6802, 0.9074, 0.8864], ["Al", 0.3609, 0.8202, 0.6744], ["O", 0.1451, 0.8402, 0.8459], ["O", 0.1205, 0.2801, 0.9607], ["O", 0.9632, 0.9544, 0.8558], ["Al", 0.6723, 0.6981, 0.8335], ["O", 0.2163, 0.1088, 0.6944], ["Al", 0.6427, 0.2898, 0.8145], ["N", 0.7027, 0.2719, 0.7045], ["O", 0.6505, 0.8222, 0.9602], ["N", 0.9928, 0.8435, 0.6909], ["O", 0.1817, 0.6501, 0.9109], ["O", 0.358, 0.3247, 0.8608], ["Sc", 0.3074, 0.8748, 0.7358], ["O", 0.4117, 0.1163, 0.867], ["Al", 0.4167, 0.3896, 0.8255], ["O", 0.9443, 0.517, 0.872], ["O", 0.5501, 0.0214, 0.9604], ["Sc", 0.8689, 0.2992, 0.8777], ["Al", 0.9809, 0.8224, 0.8372], ["Al", 0.0929, 0.807, 0.7809], ["Al", 0.8284, 0.782, 0.6708], ["Al", 0.9344, 0.1741, 0.7766], ["O", 0.7093, 0.3186, 0.8514], ["N", 0.0274, 0.0816, 0.7677], ["O", 0.4706, 0.3336, 0.6992], ["O", 0.51, 0.9453, 0.649], ["O", 0.853, 0.6709, 0.6462], ["N", 0.2683, 0.4721, 0.7057], ["Al", 0.3095, 0.7161, 0.7894], ["Al", 0.684, 0.6837, 0.7341], ["O", 0.1522, 0.3276, 0.6498], ["O", 0.8389, 0.174, 0.7452], ["N", 0.445, 0.2835, 0.9112], ["N", 0.8055, 0.0371, 0.8005], ["O", 0.3281, 0.1287, 0.6485], ["Al", 0.4739, 0.4524, 0.8933], ["Al", 0.8122, 0.0266, 0.7233], ["O", 0.1756, 0.85, 0.6484], ["O", 0.557, 0.6248, 0.9098], ["O", 0.3195, 0.1982, 0.9631], ["O", 0.247, 0.5804, 0.8149], ["Al", 0.5661, 0.6877, 0.6725], ["Al", 0.1362, 0.9801, 0.6665], ["Al", 0.8346, 0.323, 0.6667], ["O", 0.636, 0.4574, 0.8811], ["O", 0.6783, 0.0072, 0.7004], ["Al", 0.4858, 0.3268, 0.9483], ["O", 0.5394, 0.8662, 0.9099], ["O", 0.0481, 0.4948, 0.9614], ["O", 0.2683, 0.8515, 0.7897], ["Al", 0.9797, 0.9553, 0.8943], ["O", 0.6243, 0.8062, 0.8541], ["O", 0.545, 0.1082, 0.8113], ["Al", 0.1752, 0.6686, 0.9479], ["Al", 0.3084, 0.1789, 0.885], ["Sc", 0.1371, 0.6883, 0.8727], ["O", 0.9609, 0.0891, 0.7015], ["Sc", 0.6832, 0.4502, 0.6901], ["Al", 0.696, 0.7285, 0.9342], ["Sc", 0.0219, 0.6668, 0.6677], ["O", 0.0025, 0.4647, 0.7428], ["O", 0.6893, 0.2328, 0.9072], ["O", 0.0167, 0.3458, 0.7918], ["O", 0.2609, 0.3394, 0.8046], ["Al", 0.0035, 0.3316, 0.9464], ["Sc", 0.9023, 0.0878, 0.8405], ["N", 0.1344, 0.1391, 0.9025], ["N", 0.125, 0.7865, 0.9618], ["Al", 0.1626, 0.1574, 0.9435], ["N", 0.8104, 0.6462, 0.7497], ["O", 0.7832, 0.0806, 0.8729], ["O", 0.5647, 0.3939, 0.8104], ["O", 0.4949, 0.565, 0.7392]]}, "definitions": "The barrier for holes is the channel's valence edge less the insulator's, and that for electrons is the insulator's conduction edge less the channel's. By our own rule, the glass's valence edge passes over one filled level for every 20 anions, which in oxides usually puts it 0.2 to 0.7 eV under the highest, and with nitrogen can put it further. Its conduction edge passes over up to as many empty levels that are spread over fewer than ten atoms.", "run_times": ["r²SCAN and HSE06 on the channel's crystal (4 atoms): 11 s on 16 vCPUs (Intel Xeon).", "melt, quench and vibrations of the glass with PET-MAD, 6 runs (130 atoms): 1,307 to 3,997 s each on 4 vCPUs (AMD EPYC, Intel Xeon).", "r²SCAN relaxation of the glass in the DFT code, 6 runs (130 atoms): 165 to 505 s each on 16 vCPUs (Intel Xeon).", "levels of the glass in the DFT code, once with HSE06 and twice with dielectric-dependent PBE0, 6 runs (130 atoms): 205 to 364 s each on 16 vCPUs (AMD EPYC, Intel Xeon).", "melt and quench of the insulator on the channel with PET-MAD, 10 runs (306 atoms): 1,041 to 4,025 s each on 16 vCPUs (AMD EPYC, Intel Xeon).", "r²SCAN relaxation of the stack in the DFT code, 10 runs (396 atoms): 287 to 646 s each on 16 vCPUs (AMD EPYC, Intel Xeon)."]}